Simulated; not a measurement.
{"formula": "Sc3Ir2Cu", "space_group": "P4/mmm", "property": "optical response and colour of a metal", "method": {"name": "r²SCAN", "program": "dft", "known_error": "In our tests on 21 metals, its reflectance near 633 nm missed the measured one by 4 percentage points in the median, but by 19 to 28 in copper, TiN and AuAl₂, and in an earlier test by 38 in VN."}, "notes": ["The spectrum is that of independent particles, without local fields or spin–orbit coupling. The free electrons' damping isn't calculated, but taken as 0.1 eV. The transitions between bands are smeared by 0.1 eV, and their lifetimes, which would smooth peaks and dips, are left out.", "A reflectance is a flat surface's at normal incidence, and the colour is that of its mirror reflection in daylight. They and ε are means over polarisations. The film is free-standing and has that mean ε, and the sunlight is AM1.5G. The sphere is far smaller than the wavelength, and a value for a range is a mean over photon energy.", "The lowest plasmon is taken as the first energy at which ε₁ rises through zero with an ε₂ under 2, or under 5 if that zero is sharp. The strongest peak of energy loss can lie far higher. Over 8 eV ε₁ often grazes zero, so the plasmon can be many eV wide, and another zero could have counted. Its energy hasn't been tested against measurement."], "values": {"unscreened_plasma_energy_of_free_electrons_eV": 4.72, "least_unscreened_plasma_energy_over_polarisations_eV": 4.37, "polarisation_of_plasmon_and_onset": "along c", "lowest_plasmon_eV": 12.53, "interband_onset_eV": null, "reflectance_percent": {"450 nm": 36, "550 nm": 49, "633 nm": 59, "650 nm": 61}, "permittivity_at_633_nm": {"ε1": -6.6, "ε2": 12}, "interband_ε2": {"0.5 eV": 35, "0.75 eV": 35, "1 eV": 47, "1.25 eV": 34, "1.5 eV": 25, "2 eV": 12, "3 eV": 7.9, "5 eV": 16}, "plasmonic_quality_−ε1/ε2_at_633_nm": 0.53, "colour_CIELAB": {"L*": 75, "a*": 5, "b*": 16, "C*": 16}, "sunlight_absorbed_by_an_opaque_piece_percent": 41, "daylight_through_a_10_nm_film_percent": 41, "width_of_hyperbolic_range_eV": 0.0, "absorption_of_a_small_sphere_in_water_um2_per_um3": {"400 to 700 nm": 22, "700 to 1350 nm": 4.7}, "mean_interband_ε2_from_800_to_2500_nm": 36}, "structure": {"cell": {"a": 3.173, "c": 9.969}, "sites": [["Sc", "1a", 0, 0, 0], ["Sc", "2g", 0, 0, 0.33], ["Ir", "2h", 0.5, 0.5, 0.1672], ["Cu", "1d", 0.5, 0.5, 0.5]], "relaxed_in": "r²SCAN", "starting_structure": "a calculated one from the Alexandria database"}, "ground_state": {"method": "r²SCAN", "program": "dft", "energy_above_hull_meV_per_atom": 16, "magnetic_order": "none"}, "notes_on_the_results": {"notes": ["The free electrons' plasma energy is 4.72 eV (4.4 across c and 5.3 along c). The plasmon is given for light polarised along c, where the crystal conducts best. That polarisation's ε₁ first rises through zero at 0.91 eV, but with an ε₂ of 18 that is too damped to count as a plasmon. The lowest zero that is sharp, or has little loss, is the plasmon at 12.53 eV.", "Up to 8 eV, the mean ε₂ of the transitions between bands has local peaks of 47 at 1.0 eV and 18 at 4.6 eV. For light polarised along c, the ε₂ of the transitions between bands is already over 1 at 0.3 eV, the lowest energy that is looked at, so no onset is given. A clear window, in which it stays under 1 just above the plasmon, is looked for only where the plasmon lies under 5 eV.", "At 633 nm, depending on the polarisation, it reflects 56% across c and 64% along c, a contrast of 9 points by the unrounded values.", "Between 0.5 and 5 eV, a small sphere of it in water absorbs with its most prominent peak at 2.40 eV, where its cross-section for each volume is 28 μm² per μm³ and ε is −3.6 + 7.3i for the polarisation that absorbs most. By 5 eV that cross-section has risen further, to 36. The sphere's plasmon needs ε₁ near −3.5 and a small ε₂.", "From 0.91 eV to 1.29 eV, ε₁ is negative for one polarisation and positive for another, and that is the widest of several such stretches. But to count as hyperbolic it has to be larger in size than ε₂ in both, and no such range is 0.05 eV wide. Within that stretch it comes nearest at 1.04 eV, where ε is −19 + 58i across c and 8.4 + 28i along c."]}, "run_times": {"this_property": ["r²SCAN single point with independent-particle optics (6 atoms, 588 k-points, 147-point k-mesh for the optics, 100 bands, k·p interpolation between the k-points): 45 s on 4 vCPUs (AMD EPYC)."]}}